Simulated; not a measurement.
{"formula": "Au2Ga2Se3S", "space_group": "C2", "property": "band gap under pressure", "method": {"name": "r²SCAN, from cells of slightly less and more volume with the shape and atoms relaxed, at 0 K", "program": "dft", "known_error": "In our tests of r²SCAN on nine mostly stiff crystals without moments, the gap's dE/d ln V was on average 1.0 eV from the measured one and its dE/dP 7 meV per GPa, though a soft crystal's error per GPa can be many times that."}, "notes": ["The slopes leave out spin–orbit coupling, which can change them.", "The remaining notes are on the crystal's structure and ground state.", "The gap in r²SCAN is typically 20 to 30% too narrow, by our tests.", "With spin–orbit coupling a gap in r²SCAN is usually too narrow, so it needn't be nearer the real one than the gap without."], "caution": "Some of these results are doubtful; see the notes after them.", "values": {"gap_slope_with_pressure_meV_per_GPa": null, "gap_slope_with_log_volume_eV": null, "least_direct_gap_slope_with_log_volume_eV": null, "hydrostatic_bulk_modulus_GPa": 31.3}, "structure": {"cell": {"a": 12.291, "b": 5.989, "c": 6.057, "beta": 120.6}, "sites": [["Au", "4c", 0.1301, 0, 0.7077], ["Ga", "4c", 0.1242, 0.4964, 0.3538], ["Se", "2a", 0, 0.7349, 0], ["Se", "4c", 0.2721, 0.6983, 0.7489], ["S", "2b", 0, 0.3125, 0.5]], "relaxed_in": "r²SCAN", "starting_structure": "a calculated one from the Open Quantum Materials Database"}, "ground_state": {"method": "r²SCAN", "program": "dft", "energy_above_hull_meV_per_atom": 71, "band_gap_eV": 1.75, "band_gap_with_spin_orbit_eV": 1.6, "magnetic_order": "none"}, "notes_on_the_results": {"notes": ["With 2% less and more volume (steps of 0.02 in ln V), and the shape and atoms relaxed, the pressure changes by +0.68 and −0.57 GPa, which is a bulk modulus of 31.3 GPa. Each 1% of volume changes a by 0.35%, b by 0.26% and c by 0.54%, and the angles too.", "The r²SCAN gap changes by −52 meV when squeezed and by +36 meV when stretched. Those make no single slope. The squeezed side alone gives a dE/d ln V of 2.59 eV and the stretched side 1.81, and neither counts as a result.", "The least direct gap changes by −66 meV when squeezed and by +54 meV when stretched. Those make no single slope. The squeezed side alone gives a dE/d ln V of 3.31 eV and the stretched side 2.69, and neither counts as a result.", "The remaining notes are on the crystal's structure and ground state.", "The crystal's relaxation moved far from the starting structure."]}, "run_times": {"this_property": ["r²SCAN relaxation in a fixed cell, 7 runs (8 atoms, 200 k-points): from 15 s (3 steps) to 30 s (5 steps) on 16 vCPUs (AMD EPYC), summing to 2.7 min.", "r²SCAN single point with band energies, 3 runs (8 atoms, 60 k-points): from 23 s to 24 s (both of those: bands at 65 k-points) on 4 vCPUs (AMD EPYC), summing to 71 s.", "Together these used 47 vCPU-minutes."]}}